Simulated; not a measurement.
{"formula": "La3Au3Zn8", "space_group": "C2/m", "property": "Mössbauer parameters", "of": {"nucleus": "197Au"}, "method": {"name": "r²SCAN", "program": "dft", "known_error": "Those of linear gold(I) were 11 to 38% too small, and those of square-planar gold(III) up to 1.9 mm/s off, most of all where the measured one is near zero."}, "notes": ["Spin–orbit coupling is left out, which can move the gradients at and beside Au. In our tests it moved some heavy elements' by next to nothing, and Bi's in Bi₂Se₃ by over half.", "Where the asymmetry is near 1, the signs and Vzz's axis say little.", "The line was fitted to shifts from −1.47 to +2.45 mm/s, so one outside that range may be further off."], "values": {"sites": {"Au1": {"isomer_shift_mm_per_s": null, "quadrupole_splitting_mm_per_s": -1.51, "Vzz_1e21_V_per_m2": -13.7, "asymmetry": 0.51, "Vzz_axis": "at 44° to its shortest bond (to Zn)"}, "Au2": {"isomer_shift_mm_per_s": null, "quadrupole_splitting_mm_per_s": -2.7, "Vzz_1e21_V_per_m2": -22.6, "asymmetry": 0.9, "Vzz_axis": "at 24° to its shortest bond (to Zn)"}}}, "structure": {"cell": {"a": 16.018, "b": 4.49, "c": 9.186, "beta": 123.43}, "sites": [["La", "2a", 0, 0, 0], ["La", "4i", 0.296, 0, 0.3029], ["Au", "2c", 0, 0, 0.5], ["Au", "4i", 0.3443, 0, 0.9849], ["Zn", "4i", 0.1341, 0, 0.4147], ["Zn", "4i", 0.1369, 0, 0.846], ["Zn", "4i", 0.3396, 0, 0.692], ["Zn", "4i", 0.4992, 0, 0.6847]], "relaxed_in": "r²SCAN", "starting_structure": "a calculated one from the Alexandria database"}, "ground_state": {"method": "r²SCAN", "program": "dft", "energy_above_hull_meV_per_atom": 14, "magnetic_order": "none"}, "notes_on_the_results": {"notes": ["The parameters are for atoms at rest. Velocities are for the γ ray of 77.3 keV. The splitting has the sign of eQVzz, for the ground level's tabulated quadrupole moment Q of +547 mb (Stone, IAEA, INDC(NDS)-0833, 2021). A site's number counts its element's sites in the structure's order.", "At Au1 the isomer shift comes out as +3.24 mm/s.", "At Au2 the isomer shift comes out as +4.85 mm/s.", "By Löwdin's projections in the DFT code, Au1's d orbitals hold 9.71 electrons, and dxy + dx²−y² − (dxz + dyz)/2 − dz² is +0.02, with z along the axis of Vzz; Au2's d orbitals hold 9.66 electrons, and dxy + dx²−y² − (dxz + dyz)/2 − dz² is 0.00, with z along the axis of Vzz. These counts move charge from anions to cations, so they compare only between sites with like neighbours, and to about 0.03 electron. A positive imbalance makes Vzz more positive, but uneven p orbitals, which aren't counted, often outweigh it.", "The isomer shift is against a source in Pt, from the density at the nucleus by a straight line that is fitted to the measured shifts of 12 sites. It misses those by nearly a fifth of their range, so the shift isn't given as a value."]}, "run_times": {"this_property": ["r²SCAN single point with electric field gradients (14 atoms, 675 k-points): 27 s on 16 vCPUs (Intel Xeon).", "r²SCAN single point with electric field gradients on a coarser k-mesh as a check (14 atoms, 324 k-points): 2.5 min on 4 vCPUs (Intel Xeon).", "r²SCAN single point (14 atoms, 324 k-points): 28 s on 16 vCPUs (AMD EPYC).", "Together these used 25 vCPU-minutes."]}}